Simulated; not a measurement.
{"material": "rock-salt MgO with 6 Be for Mg in 16 formula units, in the lowest arrangement found, stress-free", "wanted": "its permittivity, soft modes and gap, as a capacitor's dielectric", "series": ["rock-salt MgO with n times 1 Be for Mg, in the lowest arrangement found, stress-free: the share changes"], "method": "Plane-wave PAW DFT in VASP 6.6.1 (a patched build, r10 and r13), at 0 K and without spin, in a neutral periodic cell, Mg₁₀Be₆O₁₆. It has a cutoff of 600 eV, mostly the GW potentials, a correction for Pulay stress, and 16 k-points, moved a quarter of a step off Γ. The learned potential PET-MAD relaxed all 29 distinct arrangements of the added and missing atoms. It then searched for distortions from 248 shaken starts, and PBEsol relaxed its lowest 3 minima and went on from the lowest. As each Be can leave its site in many ways, the stress-free cell at first had three searches, of which a later one replaced the first only if PBEsol put it 3 meV per formula unit lower. As the cell repeats, its added Be atoms form endless rows of sites under 4 Å apart, with the arrangement that is lowest in r²SCAN+rVV10 and the LDA. As the cell repeats, its added Be atoms form an endless network of sites under 4 Å apart, with the arrangement that is lowest in PBEsol. Each functional relaxed the atoms and the lattice itself, and went on downhill wherever a vibration at Γ was unstable, alone or with a strain, whose stiffness was taken from the learned potential. So only distortions with this cell's period were tried. PBEsol then relaxed the cell again from the lowest minimum of at least eight more searches, each four times as long as the first and from another seed. Its lowest may have another arrangement of the atoms, and the other functionals went on from that one. PBEsol had put 2 other forms of the rock-salt cell, with up to 5.9% less volume, within 20 meV per formula unit of its own, so r²SCAN+rVV10 and the LDA then relaxed them too. Since the functionals then had different forms of the rock-salt cell, PBEsol relaxed another functional's form too. That gave no minimum of this phase over 0.5 meV per formula unit below the one that each functional already had, which may be such a form itself. Each functional's values are for the lowest minimum of this phase that it reached, to within 0.5 meV per formula unit, and any force constants that it takes from PBEsol are for PBEsol's own relaxation of that form or of its start. Lower forms may remain. Force constants are by central differences: along all 93 directions in PBEsol, and along the soft and polar ones (10 in r²SCAN+rVV10 and 7 in the LDA) in the others, with PBEsol's between the rest. Optical permittivities and Born charges are by perturbation theory, which VASP doesn't have for meta-GGAs. So each permittivity that is labelled r²SCAN+rVV10 has that functional's structure and forces, but PBEsol's optical part and Born charges on that structure. For fields of 1 MV/cm, the atoms are relaxed at fixed strain under the field's forces on their zero-field Born charges, with the symmetry that the field leaves. Gaps are on a finer mesh through Γ. A hybrid's is for the r²SCAN+rVV10 structure, as PBEsol's gap there plus the hybrid's change from it on a coarse mesh. The dielectric-dependent hybrid is PBE0 with its share of exact exchange set to 1 over PBEsol's mean optical permittivity there.", "definitions": "Permittivities are relative and at fixed strain, for one domain with classical ions at 0 K, and have no part from moving walls, hopping defects or carriers. a, b and c are the conventional axes of the ideal rock-salt structure, as this cell deforms them. Where it shears them, values along a, b and c are along the three perpendicular directions that lie nearest to them. A mean is a third of the trace. A numerical range is for every force constant being 0.1 eV/Å² stiffer or softer, and a permittivity is given as over a value where a direction that carries a dipole is too flat to resolve. The permittivity between two fields is the change in electric displacement over the change in field, each applied to the relaxed cell. An axis's soft mode is the lowest transverse vibration that gives at least a tenth of the ions' permittivity along it, or else the one that gives most. Where several give about a tenth, a slight change in the forces can change which that is. A negative frequency is an imaginary one. A polar distortion is one that allows a polarisation which the ions on their ideal sites wouldn't, and may be only a dopant's off-centring. Shifts are from the nearest ideal sites, less the anions' mean shift. Their polarisation has no part from the electrons, and includes that of the atoms that move around a dopant or vacancy, which isn't ferroelectricity. Space groups hold within 0.012 Å, and coordinations are Hoppe's effective ones. A cell's framework is the bonds of the cations on Mg's sites, up to 1.3 times each one's mean length. The cell counts as its phase while it keeps most of the ideal framework's bonds, gains few others, and keeps roughly its shape, so it may be tilted, distorted, or rebuilt around a dopant.", "known_errors": ["Against measurements, where the first method is judged by marks that were set beforehand. In these checks alone, a cell with any polar distortion counts as having a 1/ε of 0, since none of the measured crystals is ferroelectric.", "1/ε of rock-salt oxides at room temperature, in r²SCAN+rVV10, PBEsol and the LDA: 4 values are off by a mean 20%, 32% and 29%, or with signs −18%, −32% and −27% (mark 20%). That passes.", "1/ε between undoped oxides or their axes, in r²SCAN+rVV10, PBEsol and the LDA: 20 changes are off by 23%, 24% and 26% of their mean size (mark 50%); the sign is right in 20, 20 and 20 of 20 (mark 80%). That passes. Scored again afterwards, with each polar cell's own permittivity: 20 changes are off by 24%, 26% and 26% of their mean size; the sign is right in 20, 19 and 20 of 20.", "1/ε with doping or alloying, in rutile, perovskites and MgO, where Al in rutile has only a sign, in r²SCAN+rVV10, PBEsol and the LDA: 7 changes are off by 132%, 122% and 136% of their mean size (mark 50%); the sign is right in 8, 5 and 7 of 10 (mark 80%). That misses. Scored again afterwards, with each polar cell's own permittivity: 7 changes are off by 62%, 72% and 63% of their mean size; the sign is right in 8, 6 and 7 of 10.", "The permittivity in a field has no check against measurements for such oxides.", "Undoped oxides' soft modes at room temperature, in r²SCAN+rVV10, PBEsol and the LDA: 11 values are off by a mean 17%, 27% and 15%, or with signs −14%, −27% and −9% (mark 15%). That misses.", "Undoped oxides' lattice constants at room temperature, in r²SCAN+rVV10, PBEsol and the LDA: 12 values are off by a mean 0.2%, 0.3% and 1.2%, or with signs −0.2%, −0.3% and −1.2% (mark 0.5%). That passes.", "Undoped oxides' optical permittivity, which for the first method is PBEsol's on its structure, in r²SCAN+rVV10, PBEsol and the LDA: 7 values are off by a mean 15%, 16% and 15%, or with signs 15%, 16% and 15% (mark 10%). That misses.", "Undoped oxides' gaps, mostly optical ones, in HSE06, the dielectric-dependent hybrid, r²SCAN+rVV10, PBEsol and the LDA: 18 values are off by a mean 8%, 6%, 29%, 42% and 40%, or with signs −2.6%, 3.0%, −29%, −42% and −40% (mark 10%); 11 changes are off by 38%, 20%, 38%, 48% and 43% of their mean size (mark 50%); the sign is right in 10, 11, 10, 9 and 10 of 11 (mark 80%). That passes.", "Measured films of about Mg₁₃Be₃O₁₆ have a permittivity of 18 (Lee and others), nearly twice MgO's, which this method misses: r²SCAN+rVV10 gives about 9.6, against MgO's 9.5.", "A finer k-mesh moved a soft mode's force constant by up to 0.1 eV/Å² in rutile, anatase and SrTiO₃, which is about 3% of a permittivity of 100, and 30% of one of 1,000. Equivalent axes can differ by as much. Four cases were repeated whole on finer meshes, which moved their gaps by under 1%.", "In the first 63 repeats in Quantum ESPRESSO, with other potentials, PBEsol's 1/ε differed by a median 3%. Soft crystals differed more: KTaO₃'s permittivity was about 330 here and 2,500 there, and BaO's 109 and 75.", "A doped cell is one arrangement, and not an average over them. So the arrangement, and the cell's shape, can decide the sign of a change, and of a trend with the share.", "The learned potential slightly favours polar forms. Of the first 135 cells that were searched again from another seed, two ended lower, by 1 and 4 meV per formula unit. "], "doubts": ["Some of these results are doubtful; see the notes after them."], "static_permittivity_along_a_b_c": {"r²SCAN+rVV10": [9.38, 9.38, 9.38], "PBEsol": [7.8, 6.73, 24.4], "LDA": [9.95, 9.95, 9.95]}, "mean_static_permittivity": {"r²SCAN+rVV10": 9.38, "PBEsol": 13.0, "LDA": 9.95}, "principal_static_permittivities": {"r²SCAN+rVV10": [7.95, 7.95, 12.2], "PBEsol": [6.61, 7.9, 24.5], "LDA": [7.87, 7.87, 14.1]}, "optical_permittivity_along_a_b_c": {"PBEsol on the r²SCAN+rVV10 structure": [3.13, 3.13, 3.13], "PBEsol": [3.07, 3.04, 3.1], "LDA": [3.1, 3.1, 3.1]}, "along each form's most polarisable axis (c in r²SCAN+rVV10 and the LDA, by r²SCAN+rVV10's values; c in PBEsol)": {"static_permittivity's_numerical_range": {"r²SCAN+rVV10": [9.29, 9.48], "PBEsol": [22.8, 26.5], "LDA": [9.81, 10.1]}, "permittivity_between_fields_of_±1_MV_per_cm": {"r²SCAN+rVV10": 9.38, "PBEsol": 24.5, "LDA": 9.95}, "polarisation_gained_in_each_field_uC_per_cm2": {"r²SCAN+rVV10": [0.74, 0.74], "PBEsol": [1.9, 2.26], "LDA": [0.79, 0.79]}, "energy_stored_in_each_field_J_per_cm3": {"r²SCAN+rVV10": [0.37, 0.37], "PBEsol": [0.92, 1.16], "LDA": [0.4, 0.4]}}, "soft_mode_along_a_b_c_per_cm": {"r²SCAN+rVV10": [408, 408, 408], "PBEsol": [589, 584, 99], "LDA": [175, 175, 175]}, "its_share_of_the_ions'_permittivity": {"r²SCAN+rVV10": [0.13, 0.13, 0.13], "PBEsol": [0.07, 0.08, 0.57], "LDA": [0.19, 0.19, 0.19]}, "the_cell's_lowest_and_highest_optical_vibration_per_cm": {"PBEsol": [99, 859]}, "gap_eV": {"r²SCAN+rVV10": 5.72, "PBEsol": 3.93, "LDA": 5.04, "HSE06": 6.73, "dielectric-dependent hybrid": 8.19}, "dielectric-dependent_hybrid's_share_of_exact_exchange": 0.32, "space_group": {"r²SCAN+rVV10": "R3, with a polar distortion", "PBEsol": "P1, with a polar distortion", "LDA": "R3, with a polar distortion"}, "a_b_c_A": {"r²SCAN+rVV10": [4.143, 4.143, 4.143], "PBEsol": [4.091, 4.251, 4.429], "LDA": [4.114, 4.114, 4.114]}, "angles_deg": {"r²SCAN+rVV10": [87.4, 92.6, 92.6], "PBEsol": [89.5, 90.7, 82.8], "LDA": [87.5, 92.5, 92.5]}, "volume_per_formula_unit_A3": {"r²SCAN+rVV10": 17.72, "PBEsol": 19.1, "LDA": 17.36}, "mean_polar_shift_of_Mg_along_a_b_c_A": {"r²SCAN+rVV10": [0.075, -0.075, -0.075], "PBEsol": [-0.208, -0.228, 0.136], "LDA": [0.073, -0.073, -0.073]}, "polarisation_of_the_ions'_shifts_by_formal_charges_uC_per_cm2": {"r²SCAN+rVV10": 85.8, "PBEsol": 34.3, "LDA": 85.7}, "what_explains_them_in_r²SCAN+rVV10": {"by_element": {"Be": {"mean_bond_A": 1.573, "shortest_bond_A": 1.551, "coordination": 3.0, "largest_shift_A": 1.18, "mean_PBEsol_born_charge_along_a_b_c_e": [1.77, 1.77, 1.77]}, "Mg": {"mean_bond_A": 2.084, "shortest_bond_A": 2.012, "coordination": 5.9, "largest_shift_A": 0.22, "mean_PBEsol_born_charge_along_a_b_c_e": [2.0, 2.0, 2.0]}, "O": {"largest_shift_A": 0.26, "mean_PBEsol_born_charge_along_a_b_c_e": [-1.91, -1.91, -1.91]}}, "framework's_bonds": {"ideal": 96, "lost": 18, "new": 0}, "valence_edge": {"over_the_mean_potential_at_the_oxygen_cores_eV": 121.42, "elements'_shares": {"O": 0.97}}, "conduction_edge": {"over_the_mean_potential_at_the_oxygen_cores_eV": 127.14, "elements'_shares": {"O": 0.52, "Mg": 0.28, "Be": 0.21}}}, "changes": {"from": "rock-salt MgO, stress-free", "1000 over the mean static permittivity": {"r²SCAN+rVV10": 0.9, "PBEsol": -22.1, "LDA": -5.8, "methods_agree_on_the_sign": "no"}, "the permittivity between fields of ±1 MV/cm along the most polarisable axis": {"r²SCAN+rVV10": -0.09, "PBEsol": 14.4, "LDA": 0.55, "methods_agree_on_the_sign": "too close to tell"}, "the gap, in eV": {"r²SCAN+rVV10": -0.03, "PBEsol": -0.72, "LDA": 0.0, "HSE06": 0.07, "dielectric-dependent hybrid": 0.08, "methods_agree_on_the_sign": "no"}}, "r²SCAN+rVV10_structure": {"cell_A": [[3.953, 4.14, 4.14], [4.14, 3.953, -4.14], [-4.141, 4.141, -3.953]], "fractional_positions": {"Be": "0.1438 0.0902 0.6718; 0.8805 0.8811 0.6249; 0.1598 0.5782 0.1438; 0.6718 0.1062 0.1598; 0.6249 0.3695 0.3689; 0.3689 0.6251 0.8805", "Mg": "0.0055 0.2313 0.2699; 0.0187 0.9801 0.0055; 0.2699 0.2445 0.0187; 0.0167 0.4990 0.5186; 0.5186 0.2333 0.7510; 0.2658 0.7256 0.4971; 0.4971 0.9842 0.5244; 0.7761 0.4739 0.7761; 0.5244 0.7529 0.2658; 0.7510 0.7314 0.0167", "O": "0.0418 0.9629 0.5556; 0.0410 0.2216 0.7834; 0.0284 0.4666 0.0410; 0.5474 0.9941 0.0441; 0.2696 0.9804 0.2696; 0.5380 0.4714 0.5136; 0.0441 0.7026 0.2559; 0.2858 0.4836 0.7696; 0.2559 0.2059 0.5474; 0.5556 0.2082 0.2871; 0.7696 0.9642 0.7664; 0.5136 0.7120 0.7786; 0.2871 0.6944 0.0418; 0.7664 0.4804 0.2858; 0.7834 0.2090 0.0284; 0.7786 0.7364 0.5380"}}, "notes_on_the_results": {"doubts": ["The rock-salt cell ends in another form in PBEsol than in r²SCAN+rVV10 and the LDA, so their values are for different structures, in which some distances differ by about 1.1 Å or more, even at one volume.", "From some starts the learned potential relaxed the rock-salt cell into another structure, which it put about 77 meV per formula unit lower, so that cell is probably only metastable.", "The rock-salt cell is far from the ideal phase, since in PBEsol no element of its cations has a mean coordination of over 4.4.", "The functionals end in different forms of the rock-salt cell, whose framework's bonds number 78 in r²SCAN+rVV10, 73 in PBEsol and 78 in the LDA.", "The functionals differ more than twofold on the static permittivity along each form's most polarisable axis (c in r²SCAN+rVV10 and the LDA, by r²SCAN+rVV10's values; c in PBEsol).", "The functionals differ more than twofold on the polarisation of its ions' shifts, so their static permittivities are for different states."]}, "run_times": ["a search with the learned potential PET-MAD, 5 runs (8 to 32 atoms): 26 to 242 s each on 16 vCPUs (AMD EPYC, Intel Xeon).", "a search with the learned potential PET-MAD, 26 runs (32 atoms): 206 to 386 s each on 32 vCPUs (AMD EPYC, Intel Xeon).", "PBEsol relaxation in VASP, 30 runs (32 atoms): 32 to 198 s each on 32 vCPUs (AMD EPYC, Intel Xeon).", "PBEsol forces on displaced atoms in VASP, 33 runs (32 atoms): 291 to 1,058 s each on 32 vCPUs (AMD EPYC, Intel Xeon).", "r²SCAN+rVV10 relaxation in VASP, 6 runs (32 atoms): 179 to 564 s each on 32 vCPUs (AMD EPYC, Intel Xeon).", "PBEsol permittivity and Born charges by perturbation theory in VASP, 6 runs (32 atoms): 235 to 691 s each on 32 vCPUs (AMD EPYC, Intel Xeon).", "r²SCAN+rVV10 forces on displaced atoms in VASP, 28 runs (32 atoms): 220 to 675 s each on 32 vCPUs (AMD EPYC, Intel Xeon).", "LDA relaxation in VASP, 6 runs (32 atoms): 29 to 251 s each on 32 vCPUs (AMD EPYC, Intel Xeon).", "LDA forces on displaced atoms in VASP, 10 runs (32 atoms): 94 to 455 s each on 32 vCPUs (AMD EPYC, Intel Xeon).", "r²SCAN+rVV10 relaxation under constant forces in VASP, 6 runs (32 atoms): 358 to 946 s each on 32 vCPUs (AMD EPYC, Intel Xeon).", "PBEsol relaxation under constant forces in VASP, 4 runs (32 atoms): 116 to 205 s each on 32 vCPUs (AMD EPYC).", "LDA permittivity and Born charges by perturbation theory in VASP, 3 runs (32 atoms): 227 to 669 s each on 32 vCPUs (AMD EPYC, Intel Xeon).", "LDA relaxation under constant forces in VASP, 6 runs (32 atoms): 59 to 454 s each on 32 vCPUs (AMD EPYC, Intel Xeon).", "r²SCAN+rVV10 levels on a fine mesh in VASP (32 atoms): 103 s on 32 vCPUs (AMD EPYC).", "PBEsol levels on a fine mesh in VASP, 4 runs (32 atoms): 80 to 146 s each on 32 vCPUs (AMD EPYC, Intel Xeon).", "LDA levels on a fine mesh in VASP (32 atoms): 80 s on 32 vCPUs (Intel Xeon).", "HSE06 single point in VASP, 5 runs (8 to 32 atoms): 30 to 754 s each on 32 vCPUs (AMD EPYC, Intel Xeon).", "dielectric-dependent hybrid single point in VASP (32 atoms): 253 s on 32 vCPUs (Intel Xeon).", "a relaxation with the learned potential PET-MAD (32 atoms): 55 s on 8 vCPUs (Intel Xeon).", "PBEsol relaxation in VASP, 4 runs (8 to 16 atoms): 9 to 29 s each on 16 vCPUs (AMD EPYC, Intel Xeon).", "PBEsol forces on displaced atoms in VASP (16 atoms): 86 s on 16 vCPUs (AMD EPYC).", "r²SCAN+rVV10 relaxation in VASP, 2 runs (8 to 16 atoms): 57 to 439 s each on 16 vCPUs (AMD EPYC, Intel Xeon).", "PBEsol permittivity and Born charges by perturbation theory in VASP (16 atoms): 111 s on 16 vCPUs (Intel Xeon).", "r²SCAN+rVV10 forces on displaced atoms in VASP (16 atoms): 383 s on 16 vCPUs (AMD EPYC).", "LDA relaxation in VASP, 2 runs (8 to 16 atoms): 5 to 36 s each on 16 vCPUs (Intel Xeon).", "LDA forces on displaced atoms in VASP (16 atoms): 42 s on 16 vCPUs (AMD EPYC).", "PBEsol levels on a fine mesh in VASP, 2 runs (8 to 16 atoms): 25 to 38 s each on 16 vCPUs (AMD EPYC, Intel Xeon)."]}